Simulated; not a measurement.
{"material": "amorphous Al₀.₇Mg₀.₃O₁.₃₅ on 4H-SiC", "family": "amorphous insulators on GaN and silicon carbide", "design": {"channel": "4H-SiC", "host": "Al", "guest": "Mg", "share": 0.3, "nitrogen": 0}, "what": "band alignment of amorphous Al₀.₇Mg₀.₃O₁.₃₅ on 4H-SiC(0001)", "method": "The line-up is the mean of 10 stacks in r²SCAN, and the insulator's edges are the median of 6 vibrating cells in dielectric-dependent PBE0. All were quenched with the learned potential PET-MAD. The channel's edges are HSE06's, with spin–orbit coupling. The code is our DFT code, but for the channel's lattice and spin–orbit shift and the permittivity, which are VASP's. The interfaces are abrupt, with no interlayer. A stack has a gap if r²SCAN gives it over 0.3 eV at its one k-point. The others are averaged in, and the barriers are unsound if they are the majority. VASP is version 6.6.1, in our patched build r9 for the channel, and our patched build r10 for the permittivity. Stacks and cells of the glass are tested by their structures, with limits of our own, and those that fail are left out of the means. A stack fails if no chain of bonds leads through its insulator, if it holds a molecule of N₂, or if it partly crystallised. A cell of the glass fails for either of the last two reasons, and also counts as partly crystallised if neighbouring cations' bond-order vectors q₆ overlap by over 0.5 on average. One with a bond between two anions is also run in r²SCAN on 2×2×2 k-points, and fails unless it has a gap of at least 0.5 eV there. Any that fail several tests are counted under only one. The method's own check against measurements was made without these tests. PET-MAD gives forces in two ways, as the gradient of its energy and by a quicker direct prediction, which needn't agree with it. The glass alone was quenched with the gradient. The stacks, and the glasses in the method's own check against measurements, were quenched with the direct forces. On average, the middles of the stacks' films are 86% as dense as the glass. The optical permittivity is from r²SCAN in VASP.", "check_against_measurements": {"summary": "Barriers for holes were compared with 18 photoemission values from three groups, mostly of simple oxides on GaN. A change of insulator within one group's values was 0.63 eV off, against 1.03 eV for predicting no change, but among the metal oxides alone it was hardly better than predicting no change. Barriers for electrons failed the same check (1.6 eV off, no better than no change), and oxynitrides, the interface's own dipole and the other properties are unchecked.", "properties": {"barrier for holes": {"bar": "missed, with an error in a change of 0.63 eV, where 0.5 was allowed and predicting no change gives 1.03", "least_change_taken_as_resolved": "0.65 eV"}}, "failed": {"barrier for electrons": "an error in a change of 1.63 eV, against a bar of 0.50 and 1.60 for predicting no change"}}, "known_limit": "Against 12 measured cases on GaN and SiC, ten of this method's conduction edges were within about 0.8 eV, as often high as low. MgO's was about 3 eV too low, and that of an oxide of Al and Ti 1.5 eV too high. So a change in the barrier for electrons between insulators was no better than predicting none.", "caveats": ["By our own rule, a cell is partly crystallised if its cations' strongest Bragg peak is over half a perfect crystal's. Glassy ones have 0.15 to 0.4 of it, and some lie between.", "The hybrid's gaps of these glasses can miss those of real films by about 2 eV either way. Silica's is 9.9 eV against a measured 8.9 (Afanas'ev and Stesmans, 2000), and MgO's barriers on GaN are 2.3 eV for holes and 0.1 for electrons, against a measured 1.2 and 2.8 (Supardan and colleagues, 2019)."], "against_photoemission": "This very pair wasn't compared. In the check's Al₂O₃ on 4H-SiC, the insulator's conduction edge over the channel's valence edge is 0.82 eV below one group's measured value, and the barrier for holes is 0.71 eV above one group's measured value. This design may miss by another amount.", "percent_of_stacks_with_a_gap": 100.0, "channel_gap_ev": 3.137, "values": {"electron_barrier_ev": 1.118, "hole_barrier_ev": 2.544, "insulator_gap_ev": 6.799, "density_g_cm3": 2.9, "optical_permittivity": 2.679}, "standard_errors_of_sampling": {"electron_barrier_ev": 0.143, "hole_barrier_ev": 0.161, "insulator_gap_ev": 0.087, "density_g_cm3": 0.035, "optical_permittivity": 0.02}, "tests_of_the_structures": {"stacks": {"calculated": 10, "passed": 10}, "cells_of_the_glass": {"calculated": 6, "passed": 6}}, "definitions": "The barrier for holes is the channel's valence edge less the insulator's, and that for electrons is the insulator's conduction edge less the channel's. By our own rule, the glass's valence edge passes over one filled level for every 20 anions, which in oxides usually puts it 0.2 to 0.7 eV under the highest, and with nitrogen can put it further. Its conduction edge passes over up to as many empty levels that are spread over fewer than ten atoms.", "run_times": ["r²SCAN and HSE06 on the channel's crystal in our DFT code (8 atoms): 8 s on 16 vCPUs (Intel Xeon).", "melt and quench of the insulator on the channel with PET-MAD, 10 runs (295 atoms): 669 to 1,123 s each on 16 vCPUs (AMD EPYC, Intel Xeon).", "r²SCAN relaxation of the stack in our DFT code, 10 runs (391 atoms): 143 to 225 s each on 16 vCPUs (AMD EPYC, Intel Xeon).", "melt, quench and vibrations of the glass with PET-MAD, on its energy's gradient, 6 runs (127 atoms): 3,859 to 5,765 s each on 4 vCPUs (AMD EPYC).", "r²SCAN relaxation of the glass in our DFT code, 6 runs (127 atoms): 131 to 364 s each on 16 vCPUs (AMD EPYC, Intel Xeon).", "levels of the glass in our DFT code, once with HSE06 and twice with dielectric-dependent PBE0, 6 runs (127 atoms): 166 to 451 s each on 16 vCPUs (AMD EPYC, Intel Xeon)."]}